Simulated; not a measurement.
{"title": "Selective deposition: binding and first reactions of SiH₄ [silane] on bare Ge(100), with buckled dimers (p(2×2))", "notation": "A star marks what is bound to the surface.", "series": [{"series": "Selective deposition: SiH₄ [silane] on each surface", "what_changes": "the surface"}, {"series": "Selective deposition: each precursor on bare Ge(100), with buckled dimers (p(2×2))", "what_changes": "the precursor"}], "method": {"slab": "The slab was cut from the bulk crystal, with 7 atomic layers and an H-capped back. The lowest 2 layers and their H are held. For this record DFT relaxed all but the 32 held atoms of the slab's 72 (Ge₅₆H₁₆), in a periodic cell of 11.31 by 11.31 Å at 90° (1.28 nm²) that is 27.5 Å high.", "dft": "Plane-wave PAW DFT, with a cutoff of 510 eV (around which the plane waves fade out), a 2×2 mesh of k-points shifted from Γ by 0.5 and 0.5 of a step, Gaussian smearing of 0.01 eV and a dipole correction. Each gas is one molecule in a box, at the same cutoff. Structures were converged on r²SCAN+rVV10's own forces, to 0.03 eV/Å unless a doubt says otherwise, by our optimiser, in which a learned potential only chooses the next point. Each energy is then a single point with a search for lower electronic states, magnetic ones included. The values in HSE06-D3(BJ), optB88-vdW and rev-vdW-DF2 are such single points on r²SCAN+rVV10's structures, and not those methods' own minima or saddles. ωB97M-V was run only where r²SCAN+rVV10 gives the slab a gap of over 1.2 eV in all the states concerned.", "search_for_poses": "Poses of the whole molecule were proposed by the learned potential PET-MAD-S 1.6.0 and another learned potential, from 208 starts and by brief heating. DFT relaxed 6 of the lowest. The bound state is the lowest that stayed whole, of those and of the reactions' own starts, and a lower one may exist.", "search_for_reactions": "The sorts of reaction were chosen by rule, from the molecule's groups and the face's sites. Each was searched with the potential PET-MAD (PET-MAD-S 1.6, learned from r²SCAN without spin), with D3(BJ) added, from many docked starts at a few sites of each kind and from the lowest poses, by climbing from half-made bonds and by driving them. A second search with a learned potential proposed further paths. DFT followed the likeliest paths of the likeliest sorts, going by their tops and by how firmly their products are held. A product is its own path's, and a lower one may lie at another site. A saddle has a negative curvature in DFT, and was followed down on both sides. No barrier was searched for between the gas, the bound state and a path's own start. A lower path, or another reaction altogether, may exist.", "warnings": "The optimiser's points go through the program's interface for dynamics, which can warn of a trajectory's energy whenever the search jumps to an unrelated structure. A real change of electronic state at a given structure shows against its single point, and is then listed as a doubt.", "states": "All of these are r²SCAN+rVV10's, unless a key names another method. An atom's number is its place in the cell, and a bonded neighbour is any atom within about 1.3 times the sum of the covalent radii, which at a saddle can be a mere contact. Energies count from the surface before the step, with any arriving gas far away. An imaginary wavenumber is from DFT's curvature along a direction that the optimiser's model gave, so its size is a lower limit. Bader's charges are left out where their basins were doubtful, and on a slab with covalent bonds between like atoms, where their signs can mislead. Löwdin's are on another scale, and are too positive by the electrons that their orbitals miss, as their mean shows. A slab's gap and edges are those of the whole thin slab at its k-points, surface states and underside included, so they aren't the material's own. Those points omit Γ, so they can overstate even the slab's gap, and serve only to compare states. Where a molecule has no bound empty level, its LUMO is a state of its box. The dipole is the whole cell's, and is positive where its positive end is on top. Lists of vibrations hold the other atoms still, and so can give a smaller imaginary one. Positions are those of the molecule and the atoms that hold it, with the vacuum along +z."}, "known_errors": ["This method's transition states missed our check against measurements: r²SCAN+rVV10 put 18 of 19, mostly of small molecules on silicon and metals, lower against the gas than experiments do, and was off by 0.38 eV on average (76% of their mean size, or 3.7 decades in a rate at 250 °C), and rev-vdW-DF2 by 0.30 eV (59%). A second check judged r²SCAN+rVV10's mean errors by pass marks that we fixed beforehand. Its measurements are mostly of small molecules, and its desorptions mostly of weakly bound ones, near 200 K. The 55 free-energy barriers to desorption from metals were 22% off, mostly too high, which passes, but is no better than guessing one value for all (rev-vdW-DF2 was 30% off, mostly too low, and misses). Without Au and Ag r²SCAN+rVV10's error is 32%, which would miss. The 31 on bare oxides and graphite were 18% off, which passes (rev-vdW-DF2 was 29% off, and misses). The 20 prefactors of desorption were 1.5 decades off, mostly too high, which only just passes, but is no better than guessing one value for all. The 16 free-energy barriers to a first reaction on metals were 26% off, mostly too low, which misses (rev-vdW-DF2 was 26% off, mostly too low, and misses). The 14 free-energy barriers to a layer's decomposition on metals were 51% off, mostly too high, which misses, and is no better than guessing one value for all (rev-vdW-DF2 was 50% off, and misses). The worst was four times too high, in a perfect layer that left its fragments no free site, and 3 more layers gave no value. The 10 chances that a precursor reacts at a collision were 4.2 decades off, too high in 8, which misses, and is no better than guessing one value for all (rev-vdW-DF2 was 4.0 decades off, too high in 8, and misses). About half of those references are our estimates from the dose that saturates a face, whereas the calculation is for its best site. The 12 chances that H₂ or CH₄ reacts at a collision with a metal were 1.6 decades off, too high in 12, which passes (rev-vdW-DF2 was 1.0 decades off, too high in 10, and passes). The 43 full layers' densities were 27% off, which misses. On metals the outcome was right for 42 of 43 molecules that react on heating, and 18 of 27 that leave whole, which misses. Another 5 of its slowest cases hadn't ended. No rate was checked for a precursor of Mo, Ru or Hf, on a native oxide, or for any precursor on a layer.", "In r²SCAN+rVV10, 39 bound states moved by 0.02 eV on average (1% of the binding), and by 0.2 eV at most. The tops of 34 fastest reactions moved by 0.11 eV (11% of the barrier): four were lower by 0.1 to 0.5 eV, and three were higher, the worst by 0.8 and 1.2 eV. Once a slower reaction's top fell by 0.5 eV, which made it the fastest. Both searches share their potentials and their rules for sites, so they can miss the same path.", "Outside the rates, energies are electronic ones, extrapolated to no smearing, with no zero-point, thermal or entropy terms and no spin–orbit coupling. They hold for this slab and coverage, and the slab's size wasn't varied for this case.", "The face is one ideal slab, without steps, defects or impurities other than any that its description names, and it carries one such molecule in each cell.", "These are calculated steps on ideal slabs, and no forecast of whether or where a film grows, even where the methods agree. A rule that we built on such steps called 22 of 50 published cases of selective deposition rightly (44%), where always saying “no selectivity” gets 25."], "doubts": ["The p(2×2) buckling stands in for the real face's closely related c(4×2).", "Scissions were searched for within a row of dimers. One across the trough between two rows is given only if a pose fell that way, and its top might be lower, as one molecule's was by 0.25 eV."], "binding": {"value": {"quantity": "adsorption energy, which is negative where it binds. With its sign turned it's the barrier to desorption, if none lies in the way of adsorption", "eV": {"r²SCAN+rVV10": -0.37, "HSE06-D3(BJ)": -0.48, "optB88-vdW": -0.33, "rev-vdW-DF2": -0.28}, "agreement": "The slab's 4 methods with dispersion agree on the sign, and span 0.20 eV, or 54% of r²SCAN+rVV10's value."}, "relaxed_poses_above_the_lowest_in_r²SCAN+rVV10_eV": "0.00, 0.00, 0.00, 0.00, 0.00, 0.05. These are the relaxations' own energies, before any search for a lower magnetic state.", "held_by": "no bond or hydrogen bond, going by distances", "shortest_distances_Å": {"its H to the face's Ge": 2.02}, "its_most_stretched_bond": "Si–H, by 4%", "states": {"the surface alone": {"bonded_neighbours_Å": {"Ge49": "Ge42 2.44, Ge41 2.44, Ge52 2.53"}, "loewdin_charges_e": {"Ge49": 0.2, "mean of all atoms": 0.03}, "gap_eV": {"r²SCAN+rVV10": 0.42, "HSE06-D3(BJ)": 0.76}, "band_edges_from_the_vacuum_eV": {"r²SCAN+rVV10": {"highest_filled": -5.0, "lowest_empty": -4.58}, "HSE06-D3(BJ)": {"highest_filled": -5.1, "lowest_empty": -4.34}}, "dipole_e_Å": -0.15}, "the free molecule": {"bonded_neighbours_Å": {"Si73": "H74 1.48, H76 1.48, H75 1.48, H77 1.48", "H76": "Si73 1.48"}, "loewdin_charges_e": {"Si73": 0.56, "H76": -0.08, "mean of all atoms": 0.05}, "homo_lumo_gap_eV": {"r²SCAN+rVV10": 8.81, "HSE06-D3(BJ)": 9.02}}, "the bound molecule": {"bonded_neighbours_Å": {"Ge49": "Ge41 2.46, Ge42 2.46, Ge52 2.57", "Si73": "H77 1.48, H75 1.48, H74 1.48, H76 1.53", "H76": "Si73 1.53"}, "loewdin_charges_e": {"Ge49": 0.18, "Si73": 0.62, "H76": -0.08, "mean of all atoms": 0.03}, "gap_eV": {"r²SCAN+rVV10": 0.49, "HSE06-D3(BJ)": 0.84}, "dipole_e_Å": 0.04}}, "vibrations": {"method": "r²SCAN+rVV10, harmonic, with imaginary wavenumbers written as negative", "moving_atoms": "H4Si", "zero_point_energy_less_the_reactants_eV": 0.03, "wavenumbers_per_cm": [2269, 2257, 2231, 1890, 958, 931, 895, 861, 818, 332, 298, 117, 105, 53, 47]}, "positions_Å": "Ge41 4.22 4.08 14.03; Ge42 7.23 7.09 14.03; Ge49 6.33 4.98 14.92; Ge52 8.06 3.25 15.70; Si73 4.78 6.54 17.18; H74 4.72 6.56 18.65; H75 3.51 6.08 16.58; H76 5.84 5.49 16.82; H77 5.25 7.83 16.62"}, "notes_on_the_binding": ["HSE06-D3(BJ)'s values are less sure, since the program warned of the bound molecule (dispersion reference change)."], "reactions": [{"sort": "scission of its Si–H bond", "equation": "SiH₄ → SiH₃* + H*", "reacting_bonds": {"where_the_path's_search_began": "with the molecule's Si brought to a Ge atom bonded to three Ge, and its H to a Ge atom bonded to three Ge, across the bond between those", "bonds_to_form": ["Si73–Ge52", "H77–Ge49"], "bonds_to_break": ["Si73–H77"], "bonds_free_to_break_or_stay": ["Ge52–Ge49"]}, "outcome": "One saddle was found on the path.", "values": [{"quantity": "barrier, from the bound molecule to the highest saddle", "eV": {"r²SCAN+rVV10": 0.56, "HSE06-D3(BJ)": 0.68, "optB88-vdW": 0.74, "rev-vdW-DF2": 0.67}, "agreement": "The slab's 4 methods with dispersion span 0.18 eV, or 32% of r²SCAN+rVV10's value."}, {"quantity": "energy of the highest saddle, from the reactants apart", "eV": {"r²SCAN+rVV10": 0.19, "HSE06-D3(BJ)": 0.2, "optB88-vdW": 0.4, "rev-vdW-DF2": 0.38}, "agreement": "The slab's 4 methods with dispersion agree on the sign, and span 0.21 eV, or 111% of r²SCAN+rVV10's value."}, {"quantity": "reaction energy with all the products on the surface, from the reactants apart", "eV": {"r²SCAN+rVV10": -1.55, "HSE06-D3(BJ)": -1.61, "optB88-vdW": -1.18, "rev-vdW-DF2": -1.17}, "agreement": "The slab's 4 methods with dispersion agree on the sign, and span 0.44 eV, or 28% of r²SCAN+rVV10's value."}], "notes": ["HSE06-D3(BJ)'s values are less sure, since the program warned of the path's start (dispersion reference change)."], "states": [{"state": "the path's start", "is": "a minimum", "energy_eV": -0.32, "lengths_Å": {"Si73–Ge52": 3.82, "H77–Ge49": 2.01, "Si73–H77": 1.53, "Ge52–Ge49": 2.57}, "bonded_neighbours_Å": {"Ge49": "Ge41 2.46, Ge42 2.46, Ge52 2.57", "Ge52": "Ge44 2.53, Ge45 2.53, Ge49 2.57", "Si73": "H76 1.48, H75 1.48, H74 1.48, H77 1.53", "H77": "Si73 1.53"}, "loewdin_charges_e": {"Ge49": 0.18, "Ge52": -0.12, "Si73": 0.62, "H77": -0.09, "mean of all atoms": 0.03}, "gap_eV": {"r²SCAN+rVV10": 0.5, "HSE06-D3(BJ)": 0.84}, "dipole_e_Å": 0.12}, {"state": "the saddle", "is": "a saddle", "energy_eV": 0.19, "lengths_Å": {"Si73–Ge52": 2.72, "H77–Ge49": 1.69, "Si73–H77": 1.75, "Ge52–Ge49": 2.52}, "angles_deg": {"H77–Si73–Ge52": 77, "Ge49–Ge52–Si73": 72, "Si73–H77–Ge49": 127, "Ge52–Ge49–H77": 84}, "imaginary_wavenumber_per_cm": 251, "bonded_neighbours_Å": {"Ge49": "H77 1.69, Ge41 2.46, Ge42 2.46, Ge52 2.52", "Ge52": "Ge44 2.48, Ge45 2.48, Ge49 2.52, Si73 2.72", "Si73": "H76 1.48, H75 1.48, H74 1.50, H77 1.75, Ge52 2.72", "H77": "Ge49 1.69, Si73 1.75"}, "loewdin_charges_e": {"Ge49": 0.13, "Ge52": -0.12, "Si73": 0.58, "H77": -0.06, "mean of all atoms": 0.03}, "gap_eV": {"r²SCAN+rVV10": 0.58, "HSE06-D3(BJ)": 0.93}, "dipole_e_Å": -0.1}, {"state": "the path's end", "is": "a minimum", "energy_eV": -1.55, "lengths_Å": {"Si73–Ge52": 2.37, "H77–Ge49": 1.54, "Si73–H77": 4.02, "Ge52–Ge49": 2.5}, "bonded_neighbours_Å": {"Ge49": "H77 1.54, Ge41 2.46, Ge42 2.46, Ge52 2.50", "Ge52": "Si73 2.37, Ge45 2.46, Ge44 2.46, Ge49 2.50", "Si73": "H74 1.48, H75 1.49, H76 1.49, Ge52 2.37", "H77": "Ge49 1.54"}, "loewdin_charges_e": {"Ge49": 0.09, "Ge52": -0.01, "Si73": 0.45, "H77": -0.02, "mean of all atoms": 0.03}, "gap_eV": {"r²SCAN+rVV10": 0.57, "HSE06-D3(BJ)": 0.93}, "dipole_e_Å": -0.11}], "vibrations_at_its_top": {"method": "r²SCAN+rVV10, harmonic, with imaginary wavenumbers written as negative", "moving_atoms": "H4Ge2Si", "zero_point_energy_less_the_reactants_eV": -0.03, "wavenumbers_per_cm": [2221, 2185, 2126, 1531, 1013, 913, 828, 794, 592, 409, 330, 231, 213, 179, 167, 147, 110, 87, 70, 18, -250]}, "positions_Å": {"the saddle": "Ge41 4.20 4.08 14.03; Ge42 7.24 7.12 14.03; Ge44 7.06 1.53 14.03; Ge45 9.79 4.27 14.03; Ge49 6.23 5.09 14.97; Ge52 7.98 3.34 15.45; Si73 6.95 4.18 17.82; H74 6.06 5.00 18.70; H75 6.47 2.79 18.03; H76 8.31 4.49 18.30; H77 6.12 5.19 16.65", "the path's end": "Ge41 4.26 4.10 14.06; Ge42 7.22 7.06 14.05; Ge44 7.02 1.51 13.99; Ge45 9.80 4.30 13.99; Ge49 6.13 5.18 15.22; Ge52 7.90 3.42 15.27; Si73 8.61 2.72 17.43; H74 9.04 3.90 18.22; H75 7.49 2.04 18.13; H76 9.75 1.78 17.29; H77 5.81 5.51 16.69"}}], "rates": {"about": "Rates are by transition-state theory, from each named method's energies on r²SCAN+rVV10's structures, with a value for each temperature. The spread is the range of the methods' logarithms. rev-vdW-DF2 and optB88-vdW are close kin, so their agreement shows little. Gases are ideal, with their translation, rigid rotation, symmetry number and spin. Calculated vibrations are r²SCAN+rVV10's harmonic ones, of the whole molecule and of the surface's light atoms that it engages. A small imaginary one counts as real, and any under 50 cm⁻¹ is raised to that. Every site is taken to cover 0.2 nm², to match the calculated one, to ignore its neighbours and to trap each molecule that strikes it while it's empty. Desorption follows from that by detailed balance. “At once” marks a constant over kT/h, about 10¹³ s⁻¹, where this theory fails and no spread is given. A reaction's rate is how fast an unreacted site is converted for good, if that were its only reaction. A product can fall back until its by-product leaves, or until a further step uses it up, which is assumed to take a second. Only the time that a site spends unreacted is counted, so a rate can exceed that step's. The rate includes the wait for a molecule, so it can't exceed the collisions, and methods that all reach that limit may still differ on the barrier. Tunnelling, other conformers and a weakly bound molecule's free gliding are left out, so the spread isn't the whole error. These are single steps on an ideal face, and not rates of growth.", "celsius": [150, 250, 350, 450], "gas_pressure_Pa": 10, "log10_collisions_with_a_site_per_second": [4.7, 4.6, 4.6, 4.5], "the_whole_molecule": {"vibrations": "calculated", "entropy_of_adsorption_J_per_mol_K_at_250_C_and_1_bar": -114, "desorption": {"log10_prefactor_per_second_at_250_C": 14.4, "arrhenius_activation_energy_eV_at_250_C": {"r²SCAN+rVV10": 0.28, "rev-vdW-DF2": 0.19, "optB88-vdW": 0.24, "HSE06-D3(BJ)": 0.39}, "log10_rate_constant_per_second": {"r²SCAN+rVV10": [11.0, 11.7, 12.1, 12.4], "rev-vdW-DF2": [12.1, 12.5, 12.8, 13.0], "optB88-vdW": [11.4, 12.0, 12.4, 12.6], "HSE06-D3(BJ)": [9.7, 10.6, 11.2, 11.6], "spread": [2.4, 1.9, 1.6, 1.4]}}, "log10_share_of_sites_taken_if_it_did_not_react": {"r²SCAN+rVV10": [-6.4, -7.1, -7.5, -7.8], "rev-vdW-DF2": [-7.4, -7.9, -8.2, -8.4], "optB88-vdW": [-6.8, -7.4, -7.8, -8.1], "HSE06-D3(BJ)": [-5.0, -6.0, -6.6, -7.1], "spread": [2.4, 1.9, 1.6, 1.3]}}, "reactions": [{"equation": "SiH₄ → SiH₃* + H*", "note": "By r²SCAN+rVV10 at 450 °C its product mostly falls back, so its rate rests on the assumed further step, and would be higher if that is quicker.", "vibrations": "calculated", "over_its_transition_state_from_the_bound_molecule": {"log10_prefactor_per_second_at_250_C": 12.2, "arrhenius_activation_energy_eV_at_250_C": {"r²SCAN+rVV10": 0.51, "rev-vdW-DF2": 0.62, "optB88-vdW": 0.69, "HSE06-D3(BJ)": 0.63}, "log10_rate_constant_per_second": {"r²SCAN+rVV10": [6.1, 7.3, 8.1, 8.7], "rev-vdW-DF2": [4.8, 6.2, 7.2, 7.9], "optB88-vdW": [4.0, 5.6, 6.6, 7.4], "HSE06-D3(BJ)": [4.7, 6.1, 7.1, 7.8], "spread": [2.1, 1.7, 1.5, 1.3]}}, "log10_reverse_rate_constant_per_second": {"r²SCAN+rVV10": [-7.7, -3.9, -1.2, 0.7], "rev-vdW-DF2": [-5.5, -2.1, 0.3, 2.0], "optB88-vdW": [-5.9, -2.4, 0.0, 1.8], "HSE06-D3(BJ)": [-8.5, -4.5, -1.7, 0.2], "spread": [3.0, 2.4, 2.0, 1.8]}, "log10_rate_of_first_reaching_its_product_per_site_per_second": {"r²SCAN+rVV10": [-0.2, 0.2, 0.6, 0.8], "rev-vdW-DF2": [-2.6, -1.7, -1.0, -0.5], "optB88-vdW": [-2.8, -1.8, -1.2, -0.7], "HSE06-D3(BJ)": [-0.3, 0.1, 0.5, 0.8], "spread": [2.6, 2.0, 1.8, 1.5]}, "log10_rate_per_site_per_second": {"r²SCAN+rVV10": [-0.2, 0.2, 0.5, 0.1], "rev-vdW-DF2": [-2.6, -1.7, -1.5, -2.5], "optB88-vdW": [-2.8, -1.9, -1.5, -2.4], "HSE06-D3(BJ)": [-0.3, 0.1, 0.5, 0.3], "spread": [2.6, 2.1, 2.0, 2.8]}}]}, "run_times": ["placing of the adsorbate's starts, by geometry alone: 2 s on 4 vCPUs (AMD EPYC).", "relaxations with a learned potential, and not DFT, 2 runs (77 atoms): 2 to 12 s each on one shared H100.", "anneals by molecular dynamics, and relaxations with a learned potential, and not DFT, 2 runs (77 atoms): 24 to 56 s each on one shared H100.", "search for poses with the learned potential PET-MAD-S 1.6.0 and D3 (77 atoms): 627 s on 16 vCPUs (Intel Xeon).", "r²SCAN+rVV10 relaxation, with the learned potential PET-MAD choosing the steps, 10 runs (72 to 77 atoms): 63 to 759 s each on 16 vCPUs (AMD EPYC, Intel Xeon).", "r²SCAN+rVV10 single point, with a search for lower electronic states, 8 runs (72 to 77 atoms): 180 to 1,046 s each on 16 vCPUs (AMD EPYC, Intel Xeon).", "r²SCAN+rVV10 relaxation of a molecule in the DFT code, with the learned potential PET-MAD choosing the steps (5 atoms): 15 s on 8 vCPUs (AMD EPYC).", "r²SCAN+rVV10 single point of a molecule in the DFT code, with a search for lower electronic states (5 atoms): 26 s on 8 vCPUs (AMD EPYC).", "search for the step's paths with the learned potential PET-MAD and D3(BJ) (77 atoms): 817 s on 16 vCPUs (Intel Xeon).", "first guesses at the step's saddles with the learned potential PET-MAD and D3(BJ) (77 atoms): 156 s on 16 vCPUs (Intel Xeon).", "searches for saddles and their ends with a learned potential, and not DFT, 3 runs (77 atoms): 11 to 67 s each on one shared H100.", "turning groups about their bonds, with no energies: 3 s on 4 vCPUs (AMD EPYC).", "checks of the proposed structures with the learned potential PET-MAD and D3(BJ) (77 atoms): 81 s on 8 vCPUs (AMD EPYC).", "r²SCAN+rVV10 search for saddles and their ends in the DFT code, with the learned potential PET-MAD choosing the steps (77 atoms): 3,259 s on 32 vCPUs (Intel Xeon).", "rev-vdW-DF2 single point of a molecule in the DFT code, with a search for lower electronic states (5 atoms): 15 s on 8 vCPUs (AMD EPYC).", "optB88-vdW single point of a molecule in the DFT code, with a search for lower electronic states (5 atoms): 15 s on 8 vCPUs (AMD EPYC).", "HSE06-D3(BJ) single point of a molecule in the DFT code, with a search for lower electronic states (5 atoms): 13 s on 8 vCPUs (AMD EPYC).", "rev-vdW-DF2 single point, with a search for lower electronic states, 2 runs (72 to 77 atoms): 104 to 168 s each on 16 vCPUs (AMD EPYC).", "optB88-vdW single point, with a search for lower electronic states, 2 runs (72 to 77 atoms): 111 to 124 s each on 16 vCPUs (AMD EPYC).", "HSE06-D3(BJ) single point, with a search for lower electronic states, 2 runs (72 to 77 atoms): 626 to 1,510 s each on 16 vCPUs (AMD EPYC, Intel Xeon).", "rev-vdW-DF2 single points on 3 structures in the DFT code, with a search for lower electronic states (77 atoms): 306 s on 16 vCPUs (AMD EPYC).", "optB88-vdW single points on 3 structures in the DFT code, with a search for lower electronic states (77 atoms): 473 s on 16 vCPUs (Intel Xeon).", "HSE06-D3(BJ) single points on 3 structures in the DFT code, with a search for lower electronic states (77 atoms): 2,191 s on 16 vCPUs (AMD EPYC).", "r²SCAN+rVV10 force constants by finite differences in the DFT code, 4 runs (72 to 77 atoms): 632 to 1,378 s each on 16 vCPUs (AMD EPYC, Intel Xeon).", "r²SCAN+rVV10 force constants by finite differences in the DFT code (5 atoms): 64 s on 8 vCPUs (AMD EPYC)."]}